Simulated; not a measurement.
{"step": "Al(N(CH3)2)(C2H5)* → Al(N(CH3)2)* + C2H5*", "face": "Al₃Sc(111)", "about": "Part of a network of reactions for the thermal atomic layer deposition of Al3Sc on itself. The slab was cut from the crystal at rev-vdW-DF2's lattice (a = 4.094 Å), and is 7.3 Å thick, with its lowest 50% of atoms held and Al and Sc outermost. In rev-vdW-DF2 it had the lowest surface energy of 9 endings of 5 low-index faces that aren't polar, each in its smallest cell, at chemical potentials midway between those of the film's equilibria with its two neighbouring solids. In rev-vdW-DF2's tests of this slab with Cl, CO and an adatom, a finer k-mesh than the energies' moved an energy of adsorption by up to 0.03 eV (2.3%), a wider cell (where the site was the same) by 0.04 eV (2.8%), and more held layers by 0.11 eV (7.6%), where the percentages are of those energies' mean size.", "method": "Plane-wave PAW DFT in our DFT code. rev-vdW-DF2 made the structures and vibrations, from starts that learned potentials proposed, and r²SCAN+rVV10, optB88-vdW and RPBE are single points on those structures. optB88-vdW is close kin to rev-vdW-DF2, so their agreement shows little, and RPBE has no dispersion, so it binds large fragments too weakly. A star marks what is adsorbed. Each fragment is alone in its cell on a clean face, where a film that grows is crowded and rough. Energies are electronic, with no zero-point energy unless they say so. The slab is Al48Sc16, with its lowest 32 atoms held, in a cell of 1.16 nm² by 25 Å, with a dipole correction. Its k-mesh is 2×2 shifted for structures and 3×3 shifted for energies, which are extrapolated from a Gaussian smearing of 0.2 eV. Each energy had a search for lower electronic states. rev-vdW-DF2's also tested for a magnet, and the other methods have spin only where it found one. Wavenumbers are with the slab held still, so by the reduced mass the stretch of a bond to one of its atoms is too low, by up to about half where that atom is much the lighter. Reactants and products are each at their lowest found, and apart, from runs that aren't among those timed here. Atoms count as bonded within 1.22 times the sum of their covalent radii plus 0.1 Å, and hollows of different stacking aren't told apart.", "search": "The learned potential PET-MAD began 18 scans and 40 guesses with the bonds half made, and refined the lowest, which it also tried at 24 other places. Another learned potential climbed from 32 copies of the lowest tops. DFT tried 4 of the lowest paths, and a lower one may exist. Moves between sites and conformers are taken to be faster than the step. One calculator jumped between all these structures, which is the likely cause of any warning on its trajectory's energy.", "known_errors": ["Against 15 barriers of small molecules on Ru, Rh, Ir and NiAl, derived from measurements (three are those of functionals that match molecular beams, one of them RPBE), the mean absolute error was 0.41 eV (46% of the mean size) in rev-vdW-DF2, 0.50 (55%) in r²SCAN+rVV10, 0.35 (39%) in optB88-vdW and 0.16 (18%) in RPBE. On average rev-vdW-DF2 put the 7 from the gas 0.56 eV (77%) too low, the 5 splittings on the surface 0.29 eV (31%) too low and the 3 recombinations 0.28 eV (22%) too high. In rev-vdW-DF2, 29 differences between them of over 0.2 eV (0.87 on average) were 58% off, and 86% had the right sign. So rev-vdW-DF2 missed our pass mark (0.2 eV and 25%, with differences under 50% off and 85% right in sign). RPBE met it. Trends between faces are barely tested. No measured case had a halogen, a precursor or a large ligand, or was on Mo or a silicide.", "In all 26 whole reactions that were checked against tabulated enthalpies (of metal halides, carbonyls and RuO₄), all four methods put the way from the gaseous precursor to the film too far uphill, by a mean 1.6 to 1.9 eV a molecule (47% to 57% of the mean size). Their spread doesn't show this error, and how it's shared among the steps is unknown.", "A random 162 steps were searched again on PET-MAD alone, about three times as hard and from another seed. In rev-vdW-DF2 its top was over 0.1 eV lower (about 14% of a typical barrier) in 24, and that much higher in 11. Only 10 of the lower ones were converged saddles that lead to the products, and those were at most 0.5 eV lower.", "As a test of the program alone, VASP made r²SCAN+rVV10 single points on the same structures for 1099 steps of smaller fragments without spin. Its barriers differed from our DFT code's by a mean 0.004 eV (0.6% of their mean size), and by at most 0.03."], "outcome": "The top is a saddle that was converged on DFT's forces, with a negative curvature along its mode. DFT relaxations from its two sides gave the structures before and after it. Those could stop at 0.05 eV/Å, so either may be a shelf and no true minimum.", "top_above_the_reactants_eV": {"rev-vdW-DF2": 1.31, "r²SCAN+rVV10": 1.32, "optB88-vdW": 1.35, "RPBE": 1.24, "range": "0.11 eV, 8% of their mean size (0.04 eV without RPBE)"}, "reaction_energy_eV": {"rev-vdW-DF2": 0.58, "r²SCAN+rVV10": 0.45, "optB88-vdW": 0.66, "RPBE": 0.39, "range": "0.27 eV, 52% of their mean size (0.21 eV without RPBE)", "signs": "agree"}, "rates": {"about": "By transition-state theory, at kT/h over the highest in free energy of the top and the two sides, with no tunnelling, diffusion or count of equivalent paths. Where two fragments meet, a constant is per site, and is to be multiplied by both coverages. The adsorbate's atoms vibrate harmonically on a rigid slab, with imaginary modes and those under 50 cm⁻¹ raised to that, which understates the entropy of what is loosely bound.", "°C": [200, 300, 400], "forward": {"rev-vdW-DF2_zero_point_change_to_the_top_eV": -0.06, "rev-vdW-DF2_prefactor_over_the_top_at_300_°C_per_s": "1.1e+13", "log10_rate_constant_per_s": {"rev-vdW-DF2": [-0.4, 2.0, 3.7], "r²SCAN+rVV10": [-0.5, 1.9, 3.6], "optB88-vdW": [-0.8, 1.6, 3.4], "RPBE": [0.4, 2.6, 4.2], "range": [1.2, 1.0, 0.8], "range_without_RPBE": [0.4, 0.4, 0.3]}}, "backward": {"rev-vdW-DF2_zero_point_change_to_the_top_eV": -0.02, "rev-vdW-DF2_prefactor_over_the_top_at_300_°C_per_s": "3.4e+12", "log10_rate_constant_per_s": {"rev-vdW-DF2": [4.9, 6.3, 7.2], "r²SCAN+rVV10": [3.4, 5.1, 6.2], "optB88-vdW": [5.4, 6.6, 7.5], "RPBE": [3.7, 5.3, 6.4], "range": [2.0, 1.5, 1.3], "range_without_RPBE": [2.0, 1.5, 1.3]}}}, "in_rev-vdW-DF2": {"apart": {"Al(N(CH3)2)(C2H5)*": "Al to 2 Al and 1 Sc; N to 1 Sc", "Al(N(CH3)2)*": "Al to 3 Al", "C2H5*": "C to 1 Al and 1 Sc; C to 1 Sc"}, "along_the_path": {"before": {"eV_against_the_top_on_the_structures_mesh": -1.29, "parting_Al1–C2_Å": 1.99, "bonded": "Al to 2 Al and 1 Sc; N to 1 Sc"}, "top": {"eV_against_the_top_on_the_structures_mesh": 0.0, "parting_Al1–C2_Å": 2.6, "bonded": "Al to 3 Al and 1 Sc; C to 1 Al; C to 1 Sc"}, "after": {"eV_against_the_top_on_the_structures_mesh": -0.42, "parting_Al1–C2_Å": 4.04, "bonded": "Al to 2 Al and 1 Sc; C to 1 Al and 1 Sc; C to 1 Sc; H to 1 Sc"}}, "at_the_top": {"bonds_to_the_slab_Å": {"Al1–Al(s)": [2.56, 2.6, 2.96], "Al1–Sc(s)": [3.05], "C2–Al(s)": [2.18], "C5–Sc(s)": [2.76]}, "own_bonds_Å": {"C2–C5": 1.53, "Al1–N13": 1.8, "C9–N13": 1.45, "N13–C14": 1.45}, "bader_charge_e": -0.93, "bader_charges_e": {"Al1": 0.65, "C2": -0.69, "C5": -0.05, "C9": 0.35, "N13": -1.41, "C14": 0.35}, "work_function_eV": {"clean": 4.43, "with_it": 3.82}, "d_band_centre_of_the_bonded_atoms_when_clean_eV": 1.95, "largest_move_of_a_slab_atom_Å": 0.3, "wavenumbers_cm-1": "114i 33 51 59 92 111 140 144 156 191 211 239 251 261 276 327 363 484 623 860 926 963 971 1052 1073 1119 1130 1155 1182 1252 1325 1374 1394 1416 1418 1424 1443 1447 1466 1468 2783 2847 2852 2855 2860 2891 2900 2901 2961 2968 2974", "structure_Å": "Al1 0.00 0.00 1.77; C2 -2.46 0.66 2.27; H3 -3.06 1.57 2.45; H4 -1.67 0.75 3.05; C5 -3.30 -0.58 2.57; H6 -2.81 -1.53 2.26; H7 -3.53 -0.71 3.64; H8 -4.30 -0.51 2.08; C9 1.60 0.47 4.10; H10 2.50 -0.09 4.43; H11 1.14 0.92 5.01; H12 1.94 1.29 3.45; N13 0.68 -0.40 3.39; C14 0.22 -1.53 4.18; H15 -0.41 -2.20 3.58; H16 1.08 -2.12 4.56; H17 -0.37 -1.21 5.07; Sc(s) 2.07 -1.18 -0.12; Al(s) -0.81 -1.45 -0.22; Al(s) -2.15 1.32 0.22; Al(s) 0.81 1.49 -0.14; Sc(s) -3.67 -1.21 -0.10"}}, "run_times": ["a search for a fragment's poses with the learned potential PET-MAD (81 atoms): 951 s on 16 vCPUs (AMD EPYC).", "a search for a step's saddles with the learned potential PET-MAD (81 atoms): 1,545 s on 16 vCPUs (AMD EPYC).", "rev-vdW-DF2 search for a saddle and its ends in our DFT code, with the learned potential PET-MAD choosing the steps, 2 runs (81 atoms): 624 to 671 s each on 16 vCPUs (AMD EPYC).", "rev-vdW-DF2 relaxation of a slab in our DFT code (64 atoms): 17 s on 16 vCPUs (AMD EPYC).", "rev-vdW-DF2 single point on a slab in our DFT code, with a search for lower electronic states, 3 runs (64 to 81 atoms): 14 to 204 s each on 16 vCPUs (AMD EPYC).", "r²SCAN+rVV10 single point on a slab in our DFT code, with a search for lower electronic states, 2 runs (64 to 81 atoms): 59 to 101 s each on 16 vCPUs (AMD EPYC).", "optB88-vdW single point on a slab in our DFT code, with a search for lower electronic states, 2 runs (64 to 81 atoms): 23 to 51 s each on 16 vCPUs (AMD EPYC).", "RPBE single point on a slab in our DFT code, with a search for lower electronic states, 2 runs (64 to 81 atoms): 12 to 30 s each on 16 vCPUs (AMD EPYC).", "searches for saddles and their ends with a learned potential, and not DFT (81 atoms): 45 s on one shared H100.", "rev-vdW-DF2 force constants of an adsorbate by finite differences in our DFT code, 3 runs (81 atoms): 421 to 501 s each on 16 vCPUs (AMD EPYC)."]}